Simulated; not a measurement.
{"formula": "Ti4SnPN2", "space_group": "P-6m2", "property": "electric field gradients and quadrupole couplings", "method": {"name": "r²SCAN", "program": "dft", "known_error": "In our tests on 74 crystals, 83 quadrupole couplings of various elements lay typically 10% from the measured ones, and within 25% four times in five, though small ones can be far off."}, "notes": ["The gradients are for atoms at rest. Vzz is the tensor's principal value of largest size. A coupling is the size of eQVzz/h, for the isotope's tabulated quadrupole moment Q (Stone, IAEA, INDC(NDS)-0833, 2021). A site's number counts its element's sites in the structure's order.", "Spin–orbit coupling is left out, which can move the gradients at and beside Sn. In our tests it moved some heavy elements' by next to nothing, and Bi's in Bi₂Se₃ by over half."], "caution": "Some of these results are doubtful; see the notes after them.", "values": {"sites": {"Ti1": {"Vzz_1e21_V_per_m2": -0.56, "asymmetry": 0.0, "isotope": "49Ti", "quadrupole_coupling_size_MHz": 3.37, "highest_NQR_line_MHz": 0.722}, "Ti2": {"Vzz_1e21_V_per_m2": 1.49, "asymmetry": 0.0, "isotope": "49Ti", "quadrupole_coupling_size_MHz": 8.89, "highest_NQR_line_MHz": 1.9}, "Sn": {"Vzz_1e21_V_per_m2": -27.0, "asymmetry": 0.0}, "P": {"Vzz_1e21_V_per_m2": -2.76, "asymmetry": 0.0}, "N": {"Vzz_1e21_V_per_m2": -0.06, "asymmetry": 0.0, "Vzz_axis": "along c", "isotope": "14N", "quadrupole_coupling_size_MHz": 0.03, "highest_NQR_line_MHz": 0.022}}}, "structure": {"cell": {"a": 3.138, "c": 12.43}, "sites": [["Ti", "2g", 0, 0, 0.3631], ["Ti", "2h", "1/3", "2/3", 0.1853], ["Sn", "1a", 0, 0, 0], ["P", "1d", "1/3", "2/3", 0.5], ["N", "2i", "2/3", "1/3", 0.2712]], "relaxed_in": "r²SCAN", "starting_structure": "a calculated one from the Open Quantum Materials Database"}, "ground_state": {"method": "r²SCAN", "program": "dft", "energy_above_hull_meV_per_atom": 86, "magnetic_order": "none"}, "notes_on_the_results": {"notes": ["By Löwdin's projections, N's p orbital along the axis of Vzz holds 1.42 electrons, and the two across it 1.41 each on average. These counts move charge from anions to cations, so they compare only between sites with like neighbours, and to about 0.03 electron. In our tests an imbalance of under 0.2 electron followed the gradient poorly.", "At Ti1, Ti2, Sn and P, a coarser mesh of k-points may change the gradient by up to a quarter, or by 0.04 × 10²¹ V/m² where it is small."]}, "run_times": {"this_property": ["r²SCAN single point with electric field gradients (8 atoms, 4,732 k-points): 15 s on 16 vCPUs (AMD EPYC).", "r²SCAN single point with electric field gradients (8 atoms, 2,000 k-points): 27 s on 4 vCPUs (AMD EPYC).", "r²SCAN single point (8 atoms, 1,024 k-points): 20 s on 4 vCPUs (AMD EPYC).", "Together these used 7.1 vCPU-minutes."]}}